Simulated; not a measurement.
{"formula": "Ni5Cu2Zn5", "space_group": "C2/m", "property": "Bader charges", "method": {"name": "r²SCAN, with Bader's analysis of the density", "program": "our DFT code", "known_error": "In our tests on over 100 crystals, our DFT code's and VASP's mean charges of an element differed by 0.01 e in the median, and by about 0.3 e at most, in perchlorates, where our DFT code's match a calculation with all the electrons."}, "notes": ["A Bader charge is not an oxidation state: in a salt it's usually smaller, and in an alloy it also counts how the atoms share the space.", "Our own script averages the atoms' charges, and gives any maximum of the density on a bond between two like atoms of a non-metal or metalloid to those atoms.", "Electrons between the atoms, as in an electride, count as an atom's unless the density has a maximum there."], "structure": {"cell": {"a": 11.038, "b": 3.505, "c": 8.102, "beta": 117.34}, "sites": [["Ni", "2a", 0, 0, 0], ["Ni", "4i", 0.0827, 0, 0.7499], ["Ni", "4i", 0.166, 0, 0.5005], ["Cu", "4i", 0.3326, 0, 0.0011], ["Zn", "2d", 0, 0.5, 0.5], ["Zn", "4i", 0.2515, 0, 0.2509], ["Zn", "4i", 0.4202, 0, 0.752]], "relaxed_in": "r²SCAN", "starting_structure": "a calculated one from the Alexandria database"}, "values": {"mean_charges_e": {"Ni": -0.2, "Cu": -0.06, "Zn": 0.23}, "mean_basin_volumes_Å3": {"Ni": 12.0, "Cu": 11.6, "Zn": 11.3}}, "ground_state": {"method": "r²SCAN", "program": "our DFT code", "energy_above_hull_meV_per_atom": 61, "magnetic_order": "none"}, "run_times": {"this_property": ["Our DFT code, r²SCAN single point with Bader charges (12 atoms, 735 k-points): 46 s on 16 vCPUs (Intel Xeon)."]}}